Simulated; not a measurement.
{"formula": "Zr5Nb", "space_group": "P-62m", "property": "orbital make-up of the electronic states", "method": {"name": "r²SCAN, with Löwdin's projections of the states", "program": "our DFT code", "known_error": "In our tests on 61 crystals, our DFT code and VASP agreed within 0.05 eV on a centre and 1 point on a share nine times in ten, but another choice of orbitals often changes a share by 10 to 60% of itself, and typically moves a centre by 0.1 eV, or by 0.3 for an early metal's d and 0.7 for a metal's p."}, "notes": ["Our DFT code projects the states on free atoms' orbitals, made orthogonal by Löwdin's method, and our own script averages over energy, so counts and shares are approximate.", "A shell's centre is the mean energy of the middle 80% of its filled states, over all its element's atoms, and its marks are the means around their 10% and 90% points. Its count includes its share of the bonds, so a formally empty shell has one too.", "Energies are from the Fermi level, and states are counted down to −17 eV. A shell may have gaps between its marks, so its centre is a mean and needn't be a level. Weight in a distant band can pull a mark far out, and the centre too.", "Densities of states are of both spins, and are converged to about 5%, except beside narrow peaks and in dips. Those at the Fermi level are averaged over about 0.1 eV, so beside a steep edge they take in its tail.", "The rest of the states lies in shells that aren't named, such as most elements' outer s, or in no orbital, as between the atoms. Most metals' empty p shells aren't projected on, so their neighbours' counts and shares take in part of that weight."], "structure": {"cell": {"a": 5.525, "c": 5.113}, "sites": [["Zr", "2c", "1/3", "2/3", 0], ["Zr", "3g", 0.3192, 0, 0.5], ["Nb", "1a", 0, 0, 0]], "relaxed_in": "r²SCAN", "starting_structure": "a calculated one from the Open Quantum Materials Database"}, "values": {"filled_shells": {"Zr 4d": {"electrons_per_atom": 3.1, "centre_eV": -1.69, "lower_mark_eV": -3.0, "upper_mark_eV": -0.5}, "Nb 4d": {"electrons_per_atom": 4.3, "centre_eV": -1.67, "lower_mark_eV": -2.9, "upper_mark_eV": -0.5}}, "states_at_the_fermi_level_per_eV_per_atom": 1.3, "mean_states_per_eV_per_atom_in_ranges_from_the_fermi_level": {"−1.5 to 0 eV": 1.11, "−0.3 to 0 eV": 0.83, "0 to 0.3 eV": 1.61, "0 to 1.5 eV": 1.61}, "shares_at_the_fermi_level_percent": {"Zr 4d": 73, "Nb 4d": 18, "the rest": 9}, "states_at_the_fermi_level_per_eV_per_atom_of_its_element": {"Zr 4d": 1.14, "Nb 4d": 1.4}}, "ground_state": {"method": "r²SCAN", "program": "our DFT code", "energy_above_hull_meV_per_atom": 106, "magnetic_order": "none"}, "notes_on_the_results": {"notes": ["Within 1.5 eV of the Fermi level the density of states, per eV and atom and averaged over about 0.1 eV, is highest (1.93) at +0.90 eV. Within 1.5 eV of the Fermi level it is lowest (0.63) at −0.30 eV."]}, "run_times": {"this_property": ["Our DFT code, r²SCAN single point with density of states (6 atoms, 448 k-points, 2,548-point k-mesh for the density of states): 46 s on 4 vCPUs (Intel Xeon)."]}}